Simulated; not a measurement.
{"formula": "AlTi4N3", "space_group": "P6_3/mmc", "property": "dilute substitutional solute", "of": {"solute": "Si"}, "method": {"name": "r²SCAN supercell, relaxed in a fixed cell and corrected for its strain", "program": "dft", "known_error": "In pure non-magnetic metals, plain r²SCAN missed 22 measured heats of solution by 0.13 eV on average and up to 0.5, 32 changes of volume by 0.6 Å³ and up to 3.8, with transition metals' the worst, and 18 bindings with a vacancy by 0.07 eV and up to 0.2, and all three heats at saturation were 0.3 to 0.7 eV too high; no compound was checked."}, "notes": ["One atom of Si took the place of one of Al or N or Ti in a supercell of 144 atoms that repeats every 8.9 Å, and the atoms were relaxed in the fixed cell. Each of five unlike sites was calculated.", "An element's sites are numbered in the order in which the structure lists them."], "caution": "The crystal's structure or ground state is in some doubt; see the notes after the results.", "structure": {"cell": {"a": 2.98, "c": 23.405}, "sites": [["Al", "2c", "1/3", "2/3", 0.25], ["Ti", "4e", 0, 0, 0.1544], ["Ti", "4f", "1/3", "2/3", 0.0539], ["N", "2a", 0, 0, 0], ["N", "4f", "1/3", "2/3", 0.6052]], "relaxed_in": "r²SCAN", "starting_structure": "a measured one from the Crystallography Open Database"}, "values": {"replaces": "Al", "heat_of_solution_from_its_element_eV": -0.61, "chemical_potential_of_the_replaced_atom_for_that_heat_from_its_element_eV": -0.69, "heat_of_solution_at_saturation_eV": 0.26, "change_of_volume_Å3_per_solute_atom": -3.0}, "ground_state": {"method": "r²SCAN", "program": "dft", "energy_above_hull_meV_per_atom": 0, "magnetic_order": "none"}, "notes_on_the_results": {"notes": ["Its heat of solution on Al is −0.61 eV, counted from Si (space group Fd-3m), so dissolving it gives off heat. That is for the growth of the host that favours the solute most, with a chemical potential, counted from the element at 0 K, of −0.69 eV for Al, in equilibrium with solid Ti₆N₅ from Alexandria and solid Ti₂AlN from the Materials Project. The heat would be 2.81 eV on N2, 3.04 eV on Ti1, 3.39 eV on Ti2 and 3.52 eV on N1, in the growth that favours each. So those differences needn't be site preferences. The Si prefers the site of Al to that of N2 by 3.42 eV where the host is grown poorest in Al or N, and the site of Al to that of Ti1 by 3.38 eV where it is poorest in Ti. At saturation the heat on Al is 0.26 eV, with chemical potentials, counted from the elements at 0 K, of −0.60 eV for Si and −0.42 eV for Al, in equilibrium with solid AlN from the Materials Project, solid TiN from the Materials Project and solid Ti₅Si₃N (structure by analogy). That heat depends on how stable solid Ti₅Si₃N really is, for which only a predicted structure was used. The higher the heat at saturation, the less dissolves.", "With the Si on Al, relaxing moves the nearest atoms: 6 Ti by 0.04 Å inwards; 6 Al by 0.02 Å outwards. The Si stays on the site, and as nearest neighbours has 6 Ti at 2.78 Å and 6 Al at 3.00 Å. By the cell's stress and the host's bulk modulus, each atom of Si would shrink the crystal by 3.0 Å³, or 27% of a mean atom's volume. This state has no moments, and no run started with one on the solute.", "On N2 the Si would change the volume by +12.8 Å³, and has 6 Ti at 2.22 to 2.32 Å. On Ti1 it would change the volume by −3.1 Å³, and has 3 N at 1.97 Å. On Ti2 it would change the volume by −3.4 Å³, and has 6 N at 1.92 to 1.98 Å. On N1 it would change the volume by +12.9 Å³, and has 6 Ti at 2.28 Å.", "No site between the atoms was calculated. Each cell was relaxed again after the Si had been pushed 0.3 Å off its place, so that no symmetry could hold it. That gained no more than 0.02 eV. A lower form may still have been missed. Zero-point motion and the entropy of vibrations are left out.", "The remaining notes are on the crystal's structure and ground state.", "The ground state's bands, in r²SCAN, touch or overlap only slightly, and that functional can close a real gap."]}, "run_times": {"this_property": ["Choice of a supercell, 2 runs: 2 s each on 16 vCPUs (AMD EPYC).", "r²SCAN single point (16 atoms, 1,323 k-points): 15 s on 4 vCPUs (AMD EPYC 9R45).", "r²SCAN single point, 12 runs: from 10 s (16 atoms, 1,323 k-points) to 5.0 min (144 atoms, 147 k-points) on 16 vCPUs (AMD EPYC), summing to 30 min.", "r²SCAN relaxation in a fixed cell, 15 runs (144 atoms, 18 k-points): from 62 s to 4.8 min (both of those: 5 steps) on 16 vCPUs (AMD EPYC), summing to 40 min.", "Together these used 19 vCPU-hours.", "Its runs, timed or not, include those on the perfect crystal, but not any shared ones behind its elements' energies and its competing phases."]}}